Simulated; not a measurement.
{"formula": "GaSb", "space_group": "F-43m", "property": "relaxed structure and ground state", "method": {"name": "rVV10", "program": "VASP 6.6.1", "in_general": "The crystal is relaxed with density functional theory in VASP, a plane-wave PAW code, using rVV10, a nonlocal van der Waals functional, with spin. DFT starts from a learned potential's guess (PET-MAD or PET-OMat) where that lies near the starting structure, and from the starting structure too where the guess goes far. A few collinear magnetic orders are tried wherever a moment survives, and the relaxation keeps the starting symmetry unless such an order lowers it. All this is at 0 K, for perfectly ordered crystals, without zero-point energy, spin–orbit coupling or a Hubbard U. VASP gives the energies, forces and stresses, and our own optimiser moves the atoms and the cell, with the stress corrected for the finite cutoff."}, "structure": {"cell": {"a": 6.249}, "sites": [["Ga", "4a", 0, 0, 0], ["Sb", "4c", 0.25, 0.25, 0.25]], "relaxed_in": "rVV10", "starting_structure": "a calculated one from the Materials Project", "before_relaxation": {"space_group": "F-43m", "cell": {"a": 6.137}, "sites": [["Ga", "4a", 0, 0, 0], ["Sb", "4c", 0.25, 0.25, 0.25]]}}, "values": {"volume_Å3_per_atom": 30.5, "density_g_per_cm3": 5.21, "formation_energy_eV_per_atom": -0.137, "band_gap_eV": 0.0, "magnetic_order": "none"}, "notes_on_the_results": {"notes": ["Relaxed GaSb: space group F-43m, 2 atoms in the primitive cell, 30.50 Å³ per atom, 5.21 g/cm³", "Neighbours: Ga has 4 Sb at 2.71 Å [tetrahedron]. Sb has 4 Ga at 2.71 Å [tetrahedron].", "Formation energy: −0.137 eV per atom, from α-Ga (space group Cmce) and rhombohedral Sb (space group R-3m).", "Magnetism: no moments survive from a start with parallel spins.", "Band gap (rVV10): none, or under 0.05 eV, as the valence and conduction bands touch or nearly do. The density of states at the Fermi level, averaged over about 0.1 eV, is under 0.02 per eV per atom."]}, "run_times": {"this_calculation": ["VASP, rVV10 single point (2 atoms, 4×4×4 k-mesh, spin-polarised, light settings): 8 s on 16 vCPUs (AMD EPYC).", "The learned potential PET-OMat, finite-difference Hessian to precondition DFT's relaxation, 2 runs (2 atoms): 7 to 10 s each on 4 vCPUs.", "VASP, rVV10 relaxation, 2 runs (2 atoms, 3 steps): 36 s (9×9×9 k-mesh) and 41 s (12×12×12 k-mesh) on 16 vCPUs (AMD EPYC).", "VASP, rVV10 single point with band energies (2 atoms, 9×9×9 k-mesh, bands at 320 k-points): 43 s on 16 vCPUs (AMD EPYC).", "Together these used 35 vCPU-minutes."]}}